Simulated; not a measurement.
{"title": "Diffusion of W through RhSi, by Rh vacancies", "series": ["Guests in RhSi, on the Rh site", "W in silicides, on a metal's site"], "method": "Plane-wave PAW DFT in our DFT code, in a neutral periodic cell of the ideal crystal, of fixed size, at 0 K, with no zero-point energy or spin–orbit coupling. The learned potential PET-OMat-S 1.0 proposed starting structures, and gives none of the values. r²SCAN relaxed them with quicker settings: a 2×2×2 k-mesh, a smearing of 0.2 eV, coarser grids, larger cores for a host's late metals, and plane waves that fade out around 390 eV. r²SCAN's energies are single points at those structures, on a 6×6×5 mesh (interpolated from a coarser one) with that cutoff at 450 eV and a search for lower electronic and magnetic states, and are extrapolated from a smearing of 0.1 eV to none. PBEsol, RPBE and optB86b-vdW gave single points on the coarse mesh, with spin only where r²SCAN has moments and with those structures stretched to each one's own lattice, and take r²SCAN's correction for the mesh.", "search": "The potential found 16 forms and tried 79 paths between them. r²SCAN then made 16 relaxations, screened the saddles that could matter by single points, and made 8 climbing-image elastic bands, from bent starts. No saddle's vibrations were calculated. The search allows one vacancy, within 5.2 Å of the guest, and at most one host atom on a wrong site, so it leaves out clusters of vacancies. This is diffusion through the perfect lattice, while in a real film grain boundaries are often much faster.", "definitions": "The migration barrier is the highest saddle of the lowest path found on which the guest can travel without end, over the defect's lowest form. The pair has to travel as a whole, so the vacancy must also get round the guest, or leave it and come back. A binding energy is positive where the two attract. The activation energies are the highest saddle over the lone guest on its site, with and without the cost of making the vacancy, and hold at low temperature while few guests are paired. But where a vacancy costs less than the binding energy, most guests on these sites are paired in equilibrium, so the one with equilibrium vacancies counts from the pair, and equals the migration barrier. Clusters aren't allowed for. A guest that prefers another sort of site has to pay that difference too. A removed host atom goes to a reservoir at either of two limits. Each is where the host meets that pure element (face-centred cubic Rh; diamond-cubic Si) or, if that comes first, where the other element's vacancies cost nothing. Each method has its own limits, which are named as in r²SCAN. These are outer bounds, which ignore antisites, the host's other compounds and any that the guest would form. A relaxation volume is by how much the defect would swell the crystal at a fixed shape (which the bulk modulus also assumes), and directions are on the conventional cell's three axes.", "known_errors": "Against measurements, the main method's activation energies with equilibrium vacancies, taken at a pure element's chemical potential or midway between the two and not at these records' narrower limits, were 51% off on average (2.25 eV, and at worst 101% too high, for Mo in MoSi₂) for 10 cases in TiC, ZrC, NbC, NiAl, MoSi₂, TiSi₂, CoSi₂ and TiN, and 9 were too high. That misses our mark for the values. The other functionals erred alike. The cell's size and the search's limits explain a part. The rest, which wasn't tested, is probably that real samples are off stoichiometry, and diffuse by clusters of defects or along boundaries. So diffusion in a real film may be many decades faster. The barrier wasn't checked apart from the other terms. In tests, a final mesh 1.6 times as dense moved 9 barriers by 0.01 eV on average (0.4% of their size, and 0.03 eV at most), and 21 vacancies' formation energies by 0.03 eV on average (1.4% of their size, and 0.13 eV at most). Cells of twice the size moved 14 barriers by 0.09 eV on average (3.0% of their size, and 0.39 eV at most), and 12 vacancies' formation energies by 0.07 eV on average (2.3% of their size, and 0.29 eV at most). VASP in our DFT code's place moved 7 barriers by 0.01 eV on average (0.3% of their size, and 0.02 eV at most), and 4 vacancies' formation energies by 0.01 eV on average (0.3% of their size, and 0.02 eV at most). The search can miss a lower path or form. Of 53 routes that a test searched again, twice as hard and with other potentials, 4 ended with a saddle or a resting form over 0.1 eV lower, and 2 with one that much higher, by up to 23% of the barrier. Binding energies are less sure in proportion. The denser mesh moved 7 of them by 0.03 eV on average (9% of their size, and 0.06 eV at most), and the larger cells moved 10 by 0.04 eV (10%, and 0.14 eV at most).", "doubts": ["Some of these results are doubtful; see the notes after them."], "host": {"name": "RhSi", "structure": "MnP type", "space_group": "Pnma (62)", "r²SCAN lattice constants, Å": [5.545, 3.092, 6.376], "r²SCAN bulk modulus, GPa": 218, "supercell": "96 sites, at least 11.26 Å from their images", "formation energy, eV per atom": {"r²SCAN": -0.85, "PBEsol": -0.88, "RPBE": -0.79, "optB86b-vdW": -0.78}, "r²SCAN mean Bader charges, e": {"Rh": -0.81, "Si": 0.81}, "r²SCAN chemical potentials, in eV from the pure elements'": {"Rh-rich": {"Rh": 0.0, "Si": -1.69}, "Si-rich": {"Rh": -1.69, "Si": 0.0}}}, "values": {"migration barrier, eV": {"r²SCAN": 2.84, "PBEsol": 2.74, "RPBE": 2.52, "optB86b-vdW": 2.65}, "vacancy's formation energy, eV": {"against pure Rh": {"r²SCAN": 2.96, "PBEsol": 2.87, "RPBE": 2.72, "optB86b-vdW": 2.73}, "Rh-rich": {"r²SCAN": 2.96, "PBEsol": 2.87, "RPBE": 2.72, "optB86b-vdW": 2.73}, "Si-rich": {"r²SCAN": 1.27, "PBEsol": 1.1, "RPBE": 1.14, "optB86b-vdW": 1.16}}, "activation energy with equilibrium vacancies, eV": {"Rh-rich": {"r²SCAN": 5.56, "PBEsol": 5.4, "RPBE": 5.01, "optB86b-vdW": 5.15}, "Si-rich": {"r²SCAN": 3.87, "PBEsol": 3.63, "RPBE": 3.43, "optB86b-vdW": 3.58}}, "binding energy of the lowest pair, eV": {"r²SCAN": 0.25, "PBEsol": 0.22, "RPBE": 0.23, "optB86b-vdW": 0.24}, "activation energy at a fixed concentration of vacancies, eV": {"r²SCAN": 2.6, "PBEsol": 2.53, "RPBE": 2.28, "optB86b-vdW": 2.42}, "r²SCAN binding energy of a pair 4.51 Å apart, partly with the quicker settings, eV": 0.13, "the path's highest hop that moves the guest": {"in which": "the guest moves 3.24 Å", "its top over the lowest pair, eV": {"r²SCAN": 2.46, "PBEsol": 2.38, "RPBE": 2.25, "optB86b-vdW": 2.35}}, "directions": "That barrier is for travel along [0 1 0] or any equivalent. A vacancy that goes further than 5.2 Å from the guest wasn't tried, and might open more directions at that barrier.", "migration barrier within the (0 0 1) plane or any equivalent (an upper bound), eV": {"r²SCAN": 3.0, "PBEsol": 2.97, "RPBE": 2.68, "optB86b-vdW": 2.84}, "migration barrier in all three dimensions (an upper bound), eV": {"r²SCAN": 3.68, "PBEsol": 3.62, "RPBE": 3.29, "optB86b-vdW": 3.36}, "agreement": "r²SCAN, PBEsol, RPBE and optB86b-vdW put the migration barrier from 2.52 to 2.84 eV, a spread of 11% of r²SCAN's value."}, "rates": {"about": "Each is log₁₀ of a rate in s⁻¹, as ν exp(−E/kT) with that functional's energy. ν is 4 THz, the frequency in a sine-shaped well of the limiting hop's r²SCAN height, length and mass. That leaves out the entropy and the number of equivalent hops, which can add two or more decades, and an error of 0.1 eV is 0.75 decades at 400 °C.", "one pair's passages over the highest saddle": {"100 °C": {"r²SCAN": -25.8, "PBEsol": -24.5, "RPBE": -21.4, "optB86b-vdW": -23.2}, "400 °C": {"r²SCAN": -8.7, "PBEsol": -7.9, "RPBE": -6.2, "optB86b-vdW": -7.3}, "800 °C": {"r²SCAN": -0.8, "PBEsol": -0.3, "RPBE": 0.8, "optB86b-vdW": 0.1}}}, "the lowest form, in r²SCAN": {"form": "The guest is on a site of Rh, 0.16 Å from its centre. Empty site: Rh (2.7 Å from the guest).", "guest's nearest atoms' distances, Å": {"Si": [2.44, 2.44, 2.48, 2.49, 2.51, 2.51], "Rh": [2.96, 2.96, 3.01, 3.08, 3.08]}, "guest's Bader charge, e": 0.25, "guest's Bader volume, Å³": 16.3, "guest's moment, μB": 0.0, "relaxation volume, Å³": 0.0, "atoms around the guest (x y z from it, Å)": "Si 1.67 1.57 -0.82; Si 1.67 -1.57 -0.82; Si 0.89 0.00 2.32; Si -1.91 0.00 -1.60; Si -1.16 1.51 1.63; Si -1.16 -1.51 1.63; Rh -0.15 1.58 -2.50; Rh -0.15 -1.58 -2.50; Rh -2.93 0.00 0.67; Rh -0.12 -3.07 0.08; Rh -0.12 3.07 0.08"}, "the highest saddle, in r²SCAN": {"on a hop in which": "an atom of Rh moves 2.8 Å", "that atom's nearest atoms' distances, Å": {"Si": [2.28, 2.31, 2.36, 2.7, 2.88]}, "guest's nearest atoms' distances, Å": {"Si": [2.47, 2.48, 2.5, 2.51, 2.51, 2.57], "Rh": [2.81, 2.92, 2.95, 3.0, 3.07, 3.16]}, "guest's Bader charge, e": 0.37, "guest's Bader volume, Å³": 15.6, "guest's moment, μB": 0.23, "relaxation volume, Å³": 3.0, "atoms around the guest (x y z from it, Å)": "Si -0.99 1.61 1.59; Si 1.76 1.39 -1.05; Si 0.92 -0.17 2.32; Si -1.88 -0.06 -1.66; Si -1.13 -1.58 1.59; Si 1.69 -1.67 -0.96; Rh 2.74 -0.16 0.61; Rh -2.86 -0.05 0.60; Rh -0.11 1.41 -2.59; Rh -0.12 -1.57 -2.56; Rh -0.07 -3.07 0.05; Rh 1.28 2.80 0.73"}, "path": {"about": "Energies here are r²SCAN's with the quicker settings, over form A, which is the lowest with the final ones. These hops can be repeated without end, and each round advances the guest by 3.09 Å along [0 1 0] on average.", "forms": {"A": {"energy, eV": 0.0, "form": "The guest is on a site of Rh, 0.16 Å from its centre. Empty site: Rh (2.7 Å from the guest)."}, "B": {"energy, eV": 0.08, "form": "The guest is on a site of Rh, 0.12 Å from its centre. Empty site: Rh (4.1 Å from the guest)."}, "C": {"energy, eV": 0.55, "form": "The guest is on a site of Rh, 0.1 Å from its centre. Empty site: Rh (3.2 Å from the guest)."}}, "hops": [{"from": "A", "to": "B", "in which": "an atom of Rh moves 3.15 Å", "top, eV": 2.76}, {"from": "B", "to": "C", "in which": "an atom of Rh moves 2.8 Å", "top, eV": 2.81}, {"from": "C", "to": "C", "in which": "the guest moves 3.24 Å", "top, eV": 2.46}, {"from": "C", "to": "B", "in which": "an atom of Rh moves 2.8 Å", "top, eV": 2.81}, {"from": "B", "to": "A", "in which": "an atom of Rh moves 3.15 Å", "top, eV": 2.76}]}, "notes_on_the_results": {"doubts": ["A host atom's hop limits the path, and atoms can take wrong sites well under its top. Cycles with two host atoms on wrong sites weren't tried, so the barrier is an upper bound."]}, "run_times": ["r²SCAN relaxation of the perfect supercell, in our DFT code (96 atoms): 36 s on 16 vCPUs (AMD EPYC).", "r²SCAN single points at the full cutoff, on the fine mesh with a search for lower electronic states, and on the coarse mesh, in our DFT code, 10 runs (95 to 96 atoms): 25 to 65 s each on one H100.", "single points in PBEsol, RPBE, optB86b-vdW, in our DFT code, 4 runs (95 to 96 atoms): 8 to 92 s each on one H100.", "relaxations of a reference crystal or molecule in each functional, in our DFT code, 8 runs (1 to 8 atoms): 5 to 69 s each on 8 vCPUs (AMD EPYC).", "a search for forms and paths with the learned potential PET-OMat-S 1.0, which only proposes structures (95 atoms): 941 s on 8 vCPUs (AMD EPYC).", "a stretch of the search for the lowest path, which is many r²SCAN relaxations and elastic bands, in our DFT code (95 atoms): 384 s on one H100.", "a search for single sites' forms with the learned potential PET-OMat-S 1.0, which only proposes structures, 2 runs (95 to 96 atoms): 38 to 259 s each on 4 vCPUs (AMD EPYC, Intel Xeon).", "r²SCAN relaxations of one site, in our DFT code, 2 runs (95 to 96 atoms): 76 to 147 s each on 8 vCPUs (AMD EPYC)."]}